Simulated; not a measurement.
{"step": "C2H6* → C2H5* + H*", "face": "Ir(111)", "about": "Part of a network of reactions for the thermal atomic layer deposition of Ir on itself. The slab was cut from the crystal at rev-vdW-DF2's lattice (a = 3.859 Å), and is 11.1 Å thick, with its lowest 67% of atoms held. In rev-vdW-DF2's tests of this slab with Cl, CO and an adatom, a finer k-mesh than the energies' moved an energy of adsorption by up to 0.02 eV (1.0%), a wider cell (where the site was the same) by 0.05 eV (2.3%), and more held layers by 0.06 eV (2.9%), where the percentages are of those energies' mean size.", "method": "Plane-wave PAW DFT in our DFT code. rev-vdW-DF2 made the structures and vibrations, from starts that learned potentials proposed, and r²SCAN+rVV10, optB88-vdW and RPBE are single points on those structures. optB88-vdW is close kin to rev-vdW-DF2, so their agreement shows little, and RPBE has no dispersion, so it binds large fragments too weakly. A star marks what is adsorbed. Each fragment is alone in its cell on a clean face, where a film that grows is crowded and rough. Energies are electronic, with no zero-point energy unless they say so. The slab is Ir96, with its lowest 64 atoms held, in a cell of 1.03 nm² by 27.5 Å, with a dipole correction. Its k-mesh is 2×2 shifted for structures and 3×3 shifted for energies, which are extrapolated from a Gaussian smearing of 0.2 eV. Each energy had a search for lower electronic states. rev-vdW-DF2's also tested for a magnet, and the other methods have spin only where it found one. Wavenumbers are with the slab held still, so by the reduced mass the stretch of a bond to one of its atoms is too low, by up to about half where that atom is much the lighter. Reactants and products are each at their lowest found, and apart, from runs that aren't among those timed here. Free molecules and solids were relaxed in rev-vdW-DF2 too, in cells and meshes of their own, and each method has one cutoff for them and the slab. Atoms count as bonded within 1.22 times the sum of their covalent radii plus 0.1 Å, and hollows of different stacking aren't told apart.", "search": "The learned potential PET-MAD began 18 scans and 40 guesses with the bonds half made, and refined the lowest, which it also tried at 24 other places. DFT tried 1 of the lowest paths, and a lower one may exist. Moves between sites and conformers are taken to be faster than the step. One calculator jumped between all these structures, which is the likely cause of any warning on its trajectory's energy.", "known_errors": ["Against 15 barriers of small molecules on Ru, Rh, Ir and NiAl, derived from measurements (three are those of functionals that match molecular beams, one of them RPBE), the mean absolute error was 0.41 eV (46% of the mean size) in rev-vdW-DF2, 0.50 (55%) in r²SCAN+rVV10, 0.35 (39%) in optB88-vdW and 0.16 (18%) in RPBE. On average rev-vdW-DF2 put the 7 from the gas 0.56 eV (77%) too low, the 5 splittings on the surface 0.29 eV (31%) too low and the 3 recombinations 0.28 eV (22%) too high. In rev-vdW-DF2, 29 differences between them of over 0.2 eV (0.87 on average) were 58% off, and 86% had the right sign. So rev-vdW-DF2 missed our pass mark (0.2 eV and 25%, with differences under 50% off and 85% right in sign). RPBE met it. Trends between faces are barely tested. No measured case had a halogen, a precursor or a large ligand, or was on Mo or a silicide.", "A random 162 steps were searched again on PET-MAD alone, about three times as hard and from another seed. In rev-vdW-DF2 its top was over 0.1 eV lower (about 14% of a typical barrier) in 24, and that much higher in 11. Only 10 of the lower ones were converged saddles that lead to the products, and those were at most 0.5 eV lower.", "As a test of the program alone, VASP made r²SCAN+rVV10 single points on the same structures for 1099 steps of smaller fragments without spin. Its barriers differed from our DFT code's by a mean 0.004 eV (0.6% of their mean size), and by at most 0.03."], "outcome": "The top is a saddle that was converged on DFT's forces, with a negative curvature along its mode. DFT relaxations from its two sides gave the structures before and after it. Those could stop at 0.05 eV/Å, so either may be a shelf and no true minimum.", "top_above_the_reactants_eV": {"rev-vdW-DF2": 0.52, "r²SCAN+rVV10": 0.45, "optB88-vdW": 0.63, "RPBE": 0.8, "range": "0.35 eV, 58% of their mean size (0.18 eV without RPBE)"}, "top_above_the_free_molecule_eV": {"rev-vdW-DF2": 0.25, "r²SCAN+rVV10": 0.09, "optB88-vdW": 0.31, "RPBE": 1.02, "range": "0.93 eV, 223% of their mean size (0.22 eV without RPBE)", "signs": "agree"}, "reaction_energy_eV": {"rev-vdW-DF2": -0.17, "r²SCAN+rVV10": -0.28, "optB88-vdW": -0.11, "RPBE": 0.15, "range": "0.43 eV, 242% of their mean size (0.17 eV without RPBE)", "signs": "differ, but only by RPBE's"}, "rates": {"about": "By transition-state theory, at kT/h over the highest in free energy of the top and the two sides, with no tunnelling, diffusion or count of equivalent paths. Where two fragments meet, a constant is per site, and is to be multiplied by both coverages. The adsorbate's atoms vibrate harmonically on a rigid slab, with imaginary modes and those under 50 cm⁻¹ raised to that, which understates the entropy of what is loosely bound.", "°C": [200, 300, 400], "forward": {"rev-vdW-DF2_zero_point_change_to_the_top_eV": -0.11, "rev-vdW-DF2_prefactor_over_the_top_at_300_°C_per_s": "3.5e+11", "log10_rate_constant_per_s": {"rev-vdW-DF2": [7.2, 7.9, 8.5], "r²SCAN+rVV10": [7.9, 8.6, 9.0], "optB88-vdW": [6.0, 7.0, 7.7], "RPBE": [4.2, 5.5, 6.4], "range": [3.7, 3.1, 2.6], "range_without_RPBE": [1.9, 1.6, 1.3]}}, "backward": {"rev-vdW-DF2_zero_point_change_to_the_top_eV": -0.02, "rev-vdW-DF2_prefactor_over_the_top_at_300_°C_per_s": "1.0e+13", "log10_rate_constant_per_s": {"rev-vdW-DF2": [5.9, 7.1, 8.0], "r²SCAN+rVV10": [5.4, 6.8, 7.7], "optB88-vdW": [5.3, 6.7, 7.7], "RPBE": [6.3, 7.5, 8.4], "range": [1.0, 0.8, 0.7], "range_without_RPBE": [0.6, 0.4, 0.3]}}, "from_the_gas": {"about": "Of an ideal gas that is trapped at every collision, and then either leaves or takes this step, on 15 sites a nm².", "collisions_per_site_and_s_at_10_Pa": [15000.0, 13000.0, 12000.0], "log10_chance_per_collision": {"rev-vdW-DF2": [-4.4, -4.0, -3.7], "r²SCAN+rVV10": [-2.7, -2.5, -2.4], "optB88-vdW": [-5.0, -4.5, -4.1], "RPBE": [-12.6, -10.8, -9.4], "range": [9.9, 8.3, 7.0], "range_without_RPBE": [2.3, 2.0, 1.7]}}}, "in_rev-vdW-DF2": {"apart": {"C2H6*": "no bond to the slab", "C2H5*": "C to 1 Ir", "H*": "H to 1 Ir"}, "along_the_path": {"before": {"eV_against_the_top_on_the_structures_mesh": -0.54, "parting_C5–H7_Å": 1.12, "bonded": "no bond to the slab"}, "top": {"eV_against_the_top_on_the_structures_mesh": 0.0, "parting_C5–H7_Å": 1.52, "bonded": "C to 1 Ir; H to 1 Ir"}, "after": {"eV_against_the_top_on_the_structures_mesh": -0.47, "parting_C5–H7_Å": 2.43, "bonded": "C to 1 Ir; H to 3 Ir"}}, "at_the_top": {"bonds_to_the_slab_Å": {"C5–Ir(s)": [2.3], "H7–Ir(s)": [1.65]}, "own_bonds_Å": {"C1–H2": 1.1, "C1–H3": 1.1, "C1–H4": 1.1, "C1–C5": 1.51, "C5–H6": 1.1, "C5–H8": 1.1}, "bader_charge_e": 0.08, "bader_charges_e": {"C1": 0.03, "H2": 0.01, "H3": 0.01, "H4": 0.01, "C5": -0.12, "H6": 0.03, "H7": 0.05, "H8": 0.05}, "work_function_eV": {"clean": 5.75, "with_it": 5.1}, "d_band_centre_of_the_bonded_atoms_when_clean_eV": -2.13, "largest_move_of_a_slab_atom_Å": 0.16, "wavenumbers_cm-1": "852i 63 83 118 186 251 368 435 691 914 952 1027 1151 1204 1356 1404 1416 1420 1906 2908 2951 2971 2980 3009", "structure_Å": "C1 0.00 0.00 3.13; H2 0.94 0.41 2.72; H3 0.03 -1.09 3.01; H4 -0.03 0.22 4.21; C5 -1.21 0.62 2.46; H6 -2.16 0.32 2.95; H7 -1.65 -0.43 1.45; H8 -1.19 1.71 2.46; Ir(s) -1.25 0.51 0.16"}}, "notes": ["In RPBE the reactant lies above the free molecule at this structure, so that method's rates here mean little.", "No barrier was sought between the gas and its adsorbed state."], "run_times": ["a search for a fragment's poses with the learned potential PET-MAD (104 atoms): 131 s on 16 vCPUs (AMD EPYC).", "a search for a step's saddles with the learned potential PET-MAD (104 atoms): 588 s on 16 vCPUs (AMD EPYC).", "rev-vdW-DF2 search for a saddle and its ends in our DFT code, with the learned potential PET-MAD choosing the steps (104 atoms): 485 s on 16 vCPUs (AMD EPYC).", "rev-vdW-DF2 relaxation of a slab in our DFT code (96 atoms): 58 s on 16 vCPUs (AMD EPYC).", "rev-vdW-DF2 single point on a slab in our DFT code, with a search for lower electronic states, 3 runs (96 to 104 atoms): 30 to 519 s each on 16 vCPUs (AMD EPYC).", "r²SCAN+rVV10 single point on a slab in our DFT code, with a search for lower electronic states, 2 runs (96 to 104 atoms): 187 to 206 s each on 16 vCPUs (AMD EPYC).", "optB88-vdW single point on a slab in our DFT code, with a search for lower electronic states, 2 runs (96 to 104 atoms): 52 to 65 s each on 16 vCPUs (AMD EPYC).", "RPBE single point on a slab in our DFT code, with a search for lower electronic states, 2 runs (96 to 104 atoms): 39 to 55 s each on 16 vCPUs (AMD EPYC).", "rev-vdW-DF2 force constants of an adsorbate by finite differences in our DFT code, 2 runs (104 atoms): 436 to 441 s each on 16 vCPUs (AMD EPYC)."]}